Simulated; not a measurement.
{"film": "amorphous In–Ga–Zn oxide (In:Ga:Zn = 5:1:6)", "defect": "one added H", "series": "Added H atoms in amorphous In–Ga–Zn oxide (In:Ga:Zn = 5:1:6), from site to site", "method": "Plane-wave PAW DFT in our DFT code, at the one k-point (¼, ¼, ¼) and at the film's own fixed lattice. r²SCAN found the structures, with the middle of a smooth cutoff at 330 eV in the searches and then at 540 eV. HSE06, DD-PBE0 and HISS are single points at those structures, at 510 eV. DD-PBE0 has 1/ε∞ = 0.256 of exact exchange, by the film's calculated ε∞, and HISS is a double range-separated hybrid. An even number of electrons was relaxed without spin, and then tested for a lower magnetic state in r²SCAN, but in the hybrids only at saddles with a narrow gap. \"HSE06, relaxed\" is no single point, but has each structure converged again in HSE06. At each charge DFT relaxed starting structures about the site, and for a full shell that stayed there a learned potential proposed more. The lowest form at the site was taken, which needn't be the lowest in the cell. Where hops were searched, it then settled, step by step, into any lower minimum that it reaches with its electrons kept, either over less than 0.2 eV or, if that minimum is no hop away, by a way no higher than its lowest hop. Values are for the settled form unless they say otherwise. H was searched throughout one sphere, of radius 3.5 Å about an O, so its forms lie at different places. At +1 it's a hydroxyl. At −1 it was searched as H⁻ on metal, and separately as a hydroxyl beside two electrons that metals trap within 4.2 Å of the H, and a level takes the lower of those in each method unless it says otherwise. That second search mostly began by drawing two metals together as the O between them made way. It had no learned potential, hops or settling, so how fast its form arises is unknown, and charge 0 wasn't started from it. A formation energy has the Fermi level at the conduction edge, counts O from ½O₂ and H from ½H₂ at rest, and has Kumagai and Oba's correction for a charge's images. A level (q/q′) is the Fermi level at which those charges tie. Levels are counted from the same method's conduction edge in the perfect cell, with its atoms at rest, so a negative one is in the gap and a positive one in the band. That edge is at Γ, from a 2×2×2 mesh. Electrons that spread over more than a quarter of the atoms are the band's, and give no value. Atoms' shares and charges, lengths and harmonic wavenumbers are r²SCAN's. A free energy adds the ideal gas and three modes for each atom that comes or goes, and no other change in the film's vibrations or edges. To see whether the glass itself had relaxed, each full shell's form was undone, with any missing O put back in the best of up to 25 holes. A form one hop away wasn't, and may include such a gain. It's the end of one of the lowest few hops, and others may end lower. In, Ga and Zn count as bonded to O within 2.65, 2.35 and 2.5 Å, and to H within 2.45, 2.2 and 2.25. A bond to O is broken or made if it passes that by 0.15 Å on both sides. Coordinates are in Å from the O, the vacant site, the H or the middle of two H.", "film's_making": "The film is modelled by 7 cubic, periodic and stoichiometric cells of 162 atoms, with no surface and no hydrogen of their own. A learned potential cooled each from a melt, at 10 K/ps from 1,900 to 700 K, at no pressure. 1 more of this film's cells was dropped for beginning to crystallise. r²SCAN relaxed the cells to zero pressure, though a cube keeps a shear stress of about 1 GPa, and aged them: it put a vacancy (neutral, and +2) or a proton at each O, or a hydride beside each metal atom, relaxed, undid that and relaxed again, and kept any form that was over 0.04 eV lower with no O–O or metal–metal bond. A wider search can still find lower ones. A sputtered or ALD film isn't made so, and its structure may differ.", "known_errors": "At 34 sites r²SCAN's search was repeated with twice the effort and another seed. Of their 60 forms, 49 kept their energy within 0.05 eV. Seven came out lower, by up to 0.4 eV (about 30% of r²SCAN's gap), and four higher, by up to 0.75. Forms in five compositions were relaxed again in cells eight times as large, in r²SCAN at the lower cutoff and with no new search. Some bare vacancies then gave their electrons to the band, and fell by 0.4 to 1.5 eV (30% of r²SCAN's gap or more), so the small cell can hold forms that a film wouldn't. They were all three neutral ones whose filled level lay within 0.3 eV of the conduction edge, three of 13 from there to 0.7, and seven of nine at +1 within 0.6, but none of 13 deeper forms. With electrons kept at the defect, 39 levels moved by 0.05 eV (root mean square; 4% of that gap), and 81 formation energies by 0.06, but 20 others, in which more than five atoms move over 0.5 Å, by 0.18 (15%). At the same structures, 16 r²SCAN levels differed in VASP by 0.04 eV, and 40 formation energies by 0.07 (root mean squares; 3 and 5% of the gap). From each method's conduction edge, 29 levels lay on average 0.57 eV higher in r²SCAN than in the RPA with G₀W₀'s edge, and 0.40 higher in HSE06 (19 and 14% of G₀W₀'s gap). DD-PBE0's and HISS's differed from the RPA's by 2 and 5% of it (root mean squares), though their gaps are 17% wider. Those tests were made before the hydroxyl was searched at −1. With about twice the starts its energy stayed within 0.05 eV at 17 of 24 sites, fell at six, by up to 0.3 eV (about 25% of r²SCAN's gap), and rose at one, by 0.4. A site then also starts from the whole cell's other minima, which lowered about one in eight, by a median of 0.3 eV and up to 1.2. Others may be missed by as much. In cells eight times as large, 20 forms with two electrons trapped beside one H were relaxed again too. Five of the nine whose filled level lay over r²SCAN's conduction edge or within 0.3 eV of it gave them to the band, but none of 11 deeper ones. With their electrons kept, their levels moved by 0.05 eV (root mean square; 3% of r²SCAN's gap). With the hydroxyl, 13 r²SCAN levels differed in VASP by 0.02 eV (2% of the gap), and 11 lay on average 0.57 eV over the RPA's, HSE06's 0.36 over, DD-PBE0's 0.04 under and HISS's 0.06 over (19, 12, 1 and 2% of G₀W₀'s gap). The correction for images puts its whole charge at the H, which by a model of two point charges lowers its level by about 0.02 eV.", "lab_check": "We found no measured thermodynamic level or formation energy of this defect in an amorphous film, so those and their trends with composition are unchecked. r²SCAN and HSE06 make H a shallow donor in crystalline ZnO, In₂O₃ and β-Ga₂O₃, as H or muonium is observed to be, while DD-PBE0 and HISS put its (+1/−1) level 0.3 eV under β-Ga₂O₃'s conduction edge. In dense amorphous InGaZnO₄ each method makes the lowest H⁺ stabler than the lowest H⁻ up to the conduction edge, in all eight cells, and in HSE06 no neutral atom was stable at any of 58 sites, as measured carriers and muons imply. A hydroxyl beside two trapped electrons, which was searched after that check, is stabler than the cell's lowest H⁺ at the edge in one of them in DD-PBE0 and HISS, and in none in r²SCAN or HSE06. With no bar set, H⁻'s filled level there (at the 50 or so sites where it stood out from the valence band) was on average 27% shallower in HSE06 than a measured state that grows with H but may be OH's, and 3 to 6% deeper in HISS and DD-PBE0. Five of hydrogen's harmonic wavenumbers in crystalline ZnO and In₂O₃ were 5.3% from measured ones in r²SCAN (root mean square, with the stretches' anharmonicity taken out), which just misses our bar of 5%. HSE06's gap of amorphous InGaZnO₄ is 21% under measured ones, and DD-PBE0's and HISS's are 8 to 9% over.", "cell": {"atoms": "In30 Ga6 Zn36 O90", "side_Å": 12.66, "film's_density_g/cm³": 6.14}, "site": "cell 1, site 103, an O that was chosen at random, apart from its cell's others", "cell's_gap_eV": {"r²SCAN": 1.02, "HSE06": 2.11, "DD-PBE0": 2.85, "HISS": 3.02, "HSE06, relaxed": 2.17}, "calculated_static_permittivity_in_the_correction": 13.6, "charges": [{"charge": "+1", "starting_structures": "57, of which 14 went to another place or bonding", "hydrogen_is": "a hydroxyl", "hydrogen": [{"nearest_O_Å": 0.966, "next_O_Å": 2.38, "between_those_O_Å": 3.31, "nearest_O's_metals": "In at 2.16 Å (6 O), Zn at 2.16 Å (5 O), Zn at 2.18 Å (5 O)", "Bader_charge_e": 0.56}], "from_the_chosen_site_Å": 3.33, "film's_change": {"furthest_move": "Zn by 1.35 Å", "move_over_0.5_Å": "1 Zn", "bonds_broken": "1 Zn–O", "bonds_made": "1 Zn–O"}, "atoms_within_3.5_Å_xyz": "H 0.00 0.00 0.00; O -0.25 0.92 -0.13; O 1.26 -2.02 0.00; Zn -0.51 -2.53 -0.34; Zn -0.59 1.78 1.84; In 1.53 2.08 -0.49; O 0.57 0.27 2.55; Zn -2.34 1.36 -0.49; O 2.34 0.27 -1.47; Zn 1.28 -1.26 -2.14; Zn 1.35 -1.72 1.91; O -2.33 -1.75 0.17; O -2.50 0.96 1.52; O -2.07 0.53 -2.27; O -0.51 -2.17 -2.28; Ga -2.68 -0.84 1.76; Zn -0.36 1.24 -3.10; O 0.60 3.17 1.14", "H's_wavenumbers_cm⁻¹": [3724, 820, 552], "formation_energy_eV": {"r²SCAN": -1.27, "HSE06": -1.08, "DD-PBE0": -0.77, "HISS": -0.74, "HSE06, relaxed": -1.03}, "of_which_the_images'_correction_in_r²SCAN_eV": 0.09, "to_add_for_a_free_energy_eV": {"for its H, against 0.05 bar of H₂": {"100 °C": 0.43, "250 °C": 0.55}}}, {"charge": "0", "searched_without": "any start from the hydroxyl beside trapped electrons, which with one electron may be a form too, and the lowest", "starting_structures": "2, of which 2 gave electrons to the conduction band", "no_form": "r²SCAN found none here, and the hybrids weren't tried."}, {"charge": "−1", "searched_as": "H⁻ on metal", "starting_structures": "45, of which 5 went to another place or bonding and 16 gave electrons to the conduction band", "hydrogen_is": "H on metal", "hydrogen": [{"nearest_O_Å": 2.495, "its_metals": "Zn at 1.67 Å (3 O), Zn at 1.77 Å (4 O)", "Bader_charge_e": -0.45}], "from_the_chosen_site_Å": 4.9, "film's_change": {"furthest_move": "O by 0.80 Å", "move_over_0.5_Å": "4 O and 1 Zn", "bonds_broken": "1 In–O and 3 Zn–O", "bonds_made": "1 In–O and 3 Zn–O"}, "atoms_within_3.5_Å_xyz": "H 0.00 0.00 0.00; Zn -1.54 0.65 0.09; Zn 1.11 0.27 1.35; O 1.95 1.56 -0.09; In -0.03 -1.12 -2.40; O -0.56 -2.54 -0.73; O -2.51 -0.96 0.32; O 0.07 1.05 -2.52; O 0.55 -1.55 2.20; O -1.31 1.87 1.59; O 1.93 -1.46 -1.65; In -1.18 -2.35 1.32; Ga 1.18 2.26 -1.61; O -2.27 2.18 -1.06; O 3.09 -0.59 1.10; In 3.27 0.01 -1.00; O 0.99 1.16 3.11", "H's_wavenumbers_cm⁻¹": [1448, 990, 742], "highest_filled_Kohn–Sham_level_with_over_8%_on_H,_where_near_or_over_the_valence_edge_eV": {"r²SCAN": -0.76, "HSE06": -1.74, "DD-PBE0": -2.48, "HISS": -2.57, "HSE06, relaxed": -1.81}, "formation_energy_eV": {"r²SCAN": 1.41, "HSE06": 1.32, "DD-PBE0": 0.99, "HISS": 0.94, "HSE06, relaxed": 1.28}, "of_which_the_images'_correction_in_r²SCAN_eV": 0.09, "to_add_for_a_free_energy_eV": {"for its H, against 0.05 bar of H₂": {"100 °C": 0.31}}}, {"charge": "−1", "searched_as": "a hydroxyl beside two trapped electrons", "starting_structures": "97, of which 70 gave electrons to the conduction band, 3 went to another place or bonding and 5 trapped their charge elsewhere in the film", "hydrogen_is": "a hydroxyl", "hydrogen": [{"nearest_O_Å": 0.971, "next_O_Å": 1.92, "between_those_O_Å": 2.89, "nearest_O's_metals": "Zn at 1.90 Å (4 O), In at 2.34 Å (4 O)", "Bader_charge_e": 0.55}], "trapped_electrons": {"of_the_highest_filled_level": "In with 4 O has 14% (and gains 0.60 e), Zn with 3 O has 12% (and gains 0.30 e), Zn with 3 O has 10% (and gains 0.27 e)", "closest_of_those_metals": "In–Zn at 2.73 Å, against 3.11 in the perfect film"}, "from_the_chosen_site_Å": 2.85, "film's_change": {"furthest_move": "O by 2.09 Å", "move_over_0.5_Å": "10 O, 1 In and 1 Zn", "bonds_broken": "4 In–O, 1 Ga–O and 6 Zn–O", "bonds_made": "4 In–O and 5 Zn–O"}, "atoms_within_3.5_Å_xyz": "H 0.00 0.00 0.00; O -0.44 -0.81 -0.30; O 0.91 1.55 0.68; Zn 0.50 -1.22 -1.90; Zn 1.83 -0.05 1.53; O -2.29 1.35 -0.50; In -0.94 2.40 0.80; In -2.59 -0.52 0.58; O 0.89 -1.64 2.01; O 1.40 0.42 -2.52; In 2.02 1.94 -1.24; O 3.20 0.11 0.04; Zn -0.93 -1.59 2.67; O 1.72 -2.65 -1.17; O -1.88 1.54 2.39; In 0.86 -3.29 0.59; Zn -1.98 1.34 -2.52", "H's_wavenumbers_cm⁻¹": [3574, 1004, 656], "trapped_electrons'_Kohn–Sham_level_eV": {"r²SCAN": -0.34, "HSE06": -0.97, "DD-PBE0": -1.67, "HISS": -1.51, "HSE06, relaxed": -1.05}, "formation_energy_eV": {"r²SCAN": 1.53, "HSE06": 1.31, "DD-PBE0": 1.0, "HISS": 1.04, "HSE06, relaxed": 1.29}, "of_which_the_images'_correction_in_r²SCAN_eV": 0.1, "relaxed_at_+1,_in_r²SCAN_at_the_lower_cutoff": {"over_the_form_given_at_+1_eV": 1.79, "film's_furthest_atom_from_its_first_place_Å": 1.85}}], "level_(+1/−1)_from_the_conduction_edge_eV": {"r²SCAN": 1.34, "HSE06": 1.2, "DD-PBE0": 0.88, "HISS": 0.84, "HSE06, relaxed": 1.16}, "that_level_with_each_form_at_−1_eV": {"searched as H⁻ on metal": {"r²SCAN": 1.34, "HSE06": 1.2, "DD-PBE0": 0.88, "HISS": 0.84, "HSE06, relaxed": 1.16}, "searched as a hydroxyl beside two trapped electrons": {"r²SCAN": 1.4, "HSE06": 1.2, "DD-PBE0": 0.88, "HISS": 0.89, "HSE06, relaxed": 1.16}}, "stable_charge_at_the_conduction_edge,_before_any_hop": {"r²SCAN": "+1", "HSE06": "+1", "DD-PBE0": "+1", "HISS": "+1", "HSE06, relaxed": "+1"}, "those_methods_agree_on_it": true, "notes": ["At charge +1, the film doesn't go back once the defect is undone, but in r²SCAN stays 0.41 eV over where it began.", "In the first form at −1, it settled outside the places or the bonding that were searched, and the values are for where it went.", "In the second form at −1, the film doesn't go back once the defect is undone, but in r²SCAN stays 1.54 eV over where it began."], "note_on_the_runs": "A run of rough relaxations has up to four, with the time of all and the steps of the longest.", "run_times": ["rough r²SCAN relaxations of a search, in our DFT code, 33 runs (162 to 163 atoms): 39 to 531 s each on 8 vCPUs (AMD EPYC).", "relaxations with a learned potential, and not DFT, 2 runs (163 atoms): 9 s each on one shared H100.", "r²SCAN relaxation and single point, in our DFT code, 6 runs (162 to 163 atoms): 207 to 588 s each on 8 vCPUs (AMD EPYC, Intel Xeon).", "single points in HSE06, DD-PBE0, HISS, with the search for lower states, in our DFT code, 3 runs (162 to 163 atoms): 40 to 53 s each on one H200.", "HSE06 relaxation and single point, in our DFT code, 3 runs (162 to 163 atoms): 20 to 22 s each on one H200.", "r²SCAN force constants by finite differences, in our DFT code, 3 runs (163 atoms): 238 to 433 s each on 8 vCPUs (AMD EPYC).", "the molecule H₂ in each method, in our DFT code (2 atoms): 73 s on one H200.", "rough r²SCAN relaxations of a search, in our DFT code, 27 runs (162 to 163 atoms): 148 to 2,674 s each on 4 vCPUs (AMD EPYC, Intel Xeon).", "single points in HSE06, DD-PBE0, HISS, with the search for lower states, in our DFT code (163 atoms): 69 s on one H100.", "HSE06 relaxation and single point, in our DFT code (163 atoms): 32 s on one H100.", "r²SCAN relaxation and single point, in our DFT code (162 atoms): 11 s on one H100.", "single points in r²SCAN, HSE06, DD-PBE0, HISS, with the search for lower states, in our DFT code (162 atoms): 117 s on one H200.", "single points in HSE06, with the search for lower states, in our DFT code (162 atoms): 35 s on one H200."]}